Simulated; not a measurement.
{"material": "amorphous SiO₂/largely crystalline HfO₂ with an oxide layer of 75% Sn and 25% Y", "family": "dipole layers between amorphous silica and largely crystalline hafnia", "design": {"dopant": "Sn", "codopant": "Y", "share": 25}, "added_cations_1e14_per_cm2": {"Sn": 5.44, "Y": 1.81}, "method": "Learned potentials made this structure. NEP89 quenched the two films, and PET-MAD relaxed them, and then, with every mass set to 25 u, melted the middle of the stack at 5000 K, held it at 3200 K for 4.5 ps, cooled it to 1400 K in 9 ps and then to 100 K, and relaxed it. r²SCAN at 500 eV (PAW, Γ point, dipole correction) then relaxed it for up to 12 steps, towards 0.12 eV/Å. Atoms tagged 0 stayed where the potentials put them, and those tagged 2 moved as one body. The undoped stacks' and crystalline oxides' values were calculated beforehand in the DFT code, with the same PAW files. A threshold shift is the vacuum step of a blank, which is the same stack with a layer of HfO₂, less this stack's.", "check_against_measurements": "This method missed its check: for six elements, differences between mean shifts were 0.32 V off, where 0.25 was allowed and predicting no change gives 0.44. That supports a large change's direction, and not its size. The other quantities are unchecked. No measured shift was compared for Sn. Measured with Y alone, in other stacks: −0.14 V for 0.1 nm of its oxide, and −0.22 V for 0.7 nm (Zheng et al., IEEE Transactions on Electron Devices, 2022).", "limits": "There is no silicon channel, gate metal or fixed charge, and the layer was put at the interface by hand. The potentials have no explicit long-range electrostatics. PET-MAD's energies favour large dipoles more than r²SCAN's do, so it probably exaggerates differences between layers. The slab's free faces can set its gap. The melt's height is fixed by an assumed volume for each oxide, which the added thickness mostly repeats.", "note": "This is one small glass. Its step scatters from glass to glass by 0.6 to 1.2 V, depending on the layer, so only the mean of many is a prediction. A state's shares are as the DFT code divides it among the atoms, and another division would give other shares.", "zero_of_the_shifts": "The blank only adds HfO₂ to HfO₂, which should shift nothing, yet its vacuum step lies 0.26 ± 0.05 V from that of the stack with no layer, for an unknown cause. So the zero of these shifts is unsure by about that much, and those from the blank were mostly more negative than the measured ones. This layer's mean shift is negative from the blank and positive from the stack with no layer, so the calculation doesn't show which way it moves a threshold.", "threshold_shift_of_all_cells_V": {"mean": -0.056, "standard_error": 0.067, "cells": 123, "mean_from_the_stack_with_no_layer": 0.187}, "r2SCAN": {"vacuum_step_hafnia_less_silica_eV": -0.552, "slab_gap_eV": 3.074, "highest_filled_state_shares": {"O": 0.95, "Si": 0.0, "Hf": 0.01, "Sn": 0.02, "Y": 0.02}, "lowest_empty_state_shares": {"O": 0.59, "Si": 0.01, "Hf": 0.06, "Sn": 0.33, "Y": 0.01}, "threshold_shift_V": 0.005, "largest_force_left_eV_per_angstrom": 0.072, "dopants": {"Sn": {"effective_coordination_number": 4.98, "oxygen_bond_angstrom": 2.03, "share_of_its_oxygens_on_Si": 0.21, "share_of_its_oxygens_on_Hf": 0.71}, "Y": {"effective_coordination_number": 4.94, "oxygen_bond_angstrom": 2.259, "share_of_its_oxygens_on_Si": 0.67, "share_of_its_oxygens_on_Hf": 0.17}}, "Si_O_Si_bridges": 42, "oxygens_on_one_Si": 12, "O_O_bonds": 0}, "structure_from_the_learned_potentials": {"cell_angstrom": [10.5, 10.5, 29.0], "elements": "O O Si Si O O O O O Si O O O Si Si Si O O Si O Si O O Si O Si O Si O O O O O O O Si Si O Si O Si Si Si O O O Si Si O Si O O O O Si O O Si O O O O O O Si O O O O O Si O Hf O O O O Hf Hf Hf O O O O O Hf O Hf O Hf O O O O Hf Hf O O Hf O O O Hf Hf Hf O O O O Hf O O Hf O O Hf Hf O O O O O O O O Hf O Hf O O O O Hf O O O Hf Hf O Hf O O Hf O O Sn Y O O O O O Sn O O O Sn O Y Sn O O Sn Sn O O O", "tags": "01011100010100111110101100111011011000000010000101000001101110110101001122121222111121212111222212121112122211222112112212211112111212212221121211111111111111111111111", "positions_angstrom": [[4.548, 9.423, 6.181], [9.937, 3.438, 9.234], [1.286, 8.733, 8.79], [0.801, 2.61, 9.601], [4.885, 1.35, 13.603], [3.496, 0.472, 10.182], [8.358, 1.677, 8.351], [8.595, 7.397, 7.644], [8.01, 4.345, 7.456], [4.524, 6.368, 10.162], [7.079, 8.586, 5.691], [1.104, 1.555, 10.812], [4.397, 6.359, 8.568], [4.321, 5.8, 7.071], [5.345, 8.274, 11.975], [3.868, 0.041, 13.596], [8.928, 8.529, 10.116], [6.663, 0.248, 16.369], [8.916, 4.816, 11.206], [0.946, 1.65, 8.333], [9.361, 7.256, 9.142], [2.76, 8.645, 8.102], [5.935, 1.344, 9.624], [3.247, 3.087, 15.528], [8.089, 6.135, 5.465], [7.242, 4.876, 6.112], [6.545, 8.838, 11.051], [4.318, 1.708, 9.62], [3.535, 10.073, 15.102], [6.336, 0.711, 5.209], [4.264, 7.813, 10.855], [3.425, 5.452, 10.867], [6.229, 2.314, 7.248], [4.798, 9.365, 12.968], [4.217, 1.892, 16.201], [0.662, 1.818, 6.722], [0.393, 9.435, 6.115], [3.767, 2.085, 8.183], [6.037, 2.273, 5.651], [2.039, 2.406, 6.146], [8.977, 3.139, 7.92], [6.831, 1.205, 8.249], [2.094, 0.253, 11.004], [0.237, 0.528, 5.816], [6.647, 10.227, 7.628], [4.456, 2.57, 5.51], [3.451, 2.866, 6.765], [8.071, 9.266, 11.287], [1.895, 8.942, 5.673], [2.976, 3.938, 11.015], [9.952, 2.892, 6.637], [6.951, 3.549, 5.139], [3.434, 4.455, 7.048], [9.718, 8.455, 5.522], [8.378, 7.651, 6.057], [4.312, 2.941, 10.69], [1.976, 3.698, 9.747], [3.227, 8.516, 6.528], [9.461, 9.718, 17.889], [10.189, 4.294, 12.046], [2.585, 0.134, 12.547], [3.613, 6.975, 6.201], [5.889, 7.017, 12.895], [6.0, 5.843, 10.602], [6.135, 9.835, 6.13], [9.076, 5.886, 9.949], [0.512, 7.299, 8.966], [8.484, 8.894, 12.886], [0.296, 9.447, 7.728], [5.799, 5.492, 6.505], [6.43, 5.626, 12.178], [1.408, 9.488, 10.236], [1.3, 0.112, 22.331], [5.135, 8.866, 21.852], [9.113, 7.221, 19.465], [10.431, 0.116, 23.804], [1.058, 7.241, 20.211], [9.137, 1.862, 23.432], [1.299, 7.112, 22.33], [9.137, 8.86, 23.434], [4.261, 4.233, 14.973], [6.425, 1.876, 18.448], [3.403, 1.482, 18.646], [8.908, 7.635, 16.441], [5.18, 7.115, 23.81], [7.806, 6.919, 17.87], [7.992, 0.112, 23.86], [5.068, 5.446, 19.723], [2.412, 1.862, 22.048], [10.196, 5.386, 19.663], [1.0, 3.546, 20.269], [5.884, 0.061, 20.092], [10.432, 7.115, 23.805], [7.991, 3.613, 23.858], [3.884, 8.861, 23.435], [6.548, 7.112, 22.336], [3.819, 7.099, 20.019], [10.384, 5.368, 21.847], [3.221, 0.132, 16.992], [7.66, 1.862, 22.048], [5.95, 4.269, 12.816], [1.059, 8.302, 17.88], [7.651, 3.556, 18.398], [1.299, 3.612, 22.331], [5.206, 8.681, 19.665], [7.991, 7.111, 23.861], [5.18, 0.114, 23.809], [7.66, 5.363, 22.047], [8.806, 1.884, 17.728], [4.999, 1.992, 19.774], [7.662, 8.862, 22.048], [5.18, 3.614, 23.81], [3.884, 5.362, 23.436], [1.273, 0.152, 16.539], [3.86, 3.789, 19.761], [3.884, 1.861, 23.437], [7.554, 0.114, 18.184], [6.422, 5.27, 18.172], [10.385, 8.867, 21.848], [5.134, 5.367, 21.853], [6.348, 7.032, 20.203], [10.431, 3.614, 23.803], [2.739, 3.613, 23.858], [6.643, 3.486, 16.306], [8.958, 5.15, 18.002], [10.075, 1.738, 19.786], [2.478, 3.766, 16.749], [6.549, 0.111, 22.337], [0.733, 2.152, 18.131], [9.019, 3.526, 19.904], [3.768, 9.069, 18.197], [2.74, 0.112, 23.859], [0.675, 3.011, 13.345], [10.384, 1.867, 21.846], [2.413, 8.863, 22.044], [8.767, 0.196, 19.975], [9.136, 5.362, 23.433], [6.548, 3.613, 22.336], [5.133, 1.868, 21.852], [2.229, 3.41, 18.636], [0.932, 0.113, 20.189], [2.738, 7.112, 23.858], [10.307, 8.966, 19.652], [2.412, 5.363, 22.046], [1.374, 5.355, 18.508], [8.867, 0.365, 13.468], [6.48, 2.403, 11.897], [6.74, 8.697, 18.299], [4.102, 5.984, 17.731], [8.088, 5.821, 12.345], [7.856, 3.654, 10.898], [2.375, 3.614, 12.415], [5.435, 5.178, 16.261], [2.176, 2.344, 14.622], [0.012, 1.237, 13.035], [0.067, 7.989, 14.555], [10.475, 8.97, 16.247], [6.335, 3.686, 20.183], [8.62, 7.106, 14.327], [6.098, 1.79, 15.319], [7.494, 1.771, 13.828], [6.831, 6.484, 15.853], [10.37, 1.718, 16.355], [2.465, 7.084, 18.555], [9.423, 0.12, 15.388], [10.169, 3.2, 15.109], [8.146, 0.391, 11.469]]}, "structure_after_r2SCAN": {"cell_angstrom": [10.5, 10.5, 29.0], "elements": "O O Si Si O O O O O Si O O O Si Si Si O O Si O Si O O Si O Si O Si O O O O O O O Si Si O Si O Si Si Si O O O Si Si O Si O O O O Si O O Si O O O O O O Si O O O O O Si O Hf O O O O Hf Hf Hf O O O O O Hf O Hf O Hf O O O O Hf Hf O O Hf O O O Hf Hf Hf O O O O Hf O O Hf O O Hf Hf O O O O O O O O Hf O Hf O O O O Hf O O O Hf Hf O Hf O O Hf O O Sn Y O O O O O Sn O O O Sn O Y Sn O O Sn Sn O O O", "tags": "01011100010100111110101100111011011000000010000101000001101110110101001122121222111121212111222212121112122211222112112212211112111212212221121211111111111111111111111", "positions_angstrom": [[4.548, 9.423, 6.181], [9.918, 3.452, 9.229], [1.286, 8.733, 8.79], [0.782, 2.633, 9.581], [4.708, 1.446, 13.495], [3.466, 0.494, 10.194], [8.358, 1.677, 8.351], [8.595, 7.397, 7.644], [8.01, 4.345, 7.456], [4.457, 6.393, 10.156], [7.079, 8.586, 5.691], [1.075, 1.586, 10.797], [4.397, 6.359, 8.568], [4.321, 5.8, 7.071], [5.293, 8.35, 11.886], [3.779, 0.083, 13.515], [8.902, 8.574, 10.056], [6.393, 0.287, 16.182], [8.839, 4.854, 11.167], [0.946, 1.65, 8.333], [9.357, 7.282, 9.128], [2.76, 8.645, 8.102], [5.907, 1.364, 9.609], [2.988, 3.138, 15.418], [8.089, 6.135, 5.465], [7.242, 4.876, 6.112], [6.456, 8.849, 10.876], [4.293, 1.719, 9.62], [3.419, 10.104, 15.003], [6.336, 0.711, 5.209], [4.17, 7.837, 10.837], [3.369, 5.474, 10.861], [6.229, 2.314, 7.248], [4.793, 9.482, 12.862], [3.998, 1.991, 16.1], [0.662, 1.818, 6.722], [0.393, 9.435, 6.115], [3.767, 2.085, 8.183], [6.037, 2.273, 5.651], [2.039, 2.406, 6.146], [8.977, 3.139, 7.92], [6.831, 1.205, 8.249], [2.042, 0.268, 10.974], [0.237, 0.528, 5.816], [6.647, 10.227, 7.628], [4.456, 2.57, 5.51], [3.451, 2.866, 6.765], [7.967, 9.311, 11.161], [1.895, 8.942, 5.673], [2.912, 3.961, 10.998], [9.952, 2.892, 6.637], [6.951, 3.549, 5.139], [3.434, 4.455, 7.048], [9.718, 8.455, 5.522], [8.378, 7.651, 6.057], [4.256, 2.967, 10.674], [1.955, 3.719, 9.699], [3.227, 8.516, 6.528], [9.152, 9.876, 17.759], [10.106, 4.298, 11.97], [2.471, 0.099, 12.515], [3.613, 6.975, 6.201], [5.873, 7.118, 12.831], [5.935, 5.88, 10.582], [6.135, 9.835, 6.13], [9.037, 5.925, 9.931], [0.512, 7.299, 8.966], [8.294, 8.954, 12.769], [0.296, 9.447, 7.728], [5.799, 5.492, 6.505], [6.363, 5.684, 12.147], [1.369, 9.503, 10.216], [0.835, 0.19, 22.168], [4.67, 8.944, 21.689], [8.695, 7.308, 19.318], [9.966, 0.194, 23.641], [0.63, 7.28, 20.048], [8.672, 1.94, 23.268], [0.834, 7.19, 22.167], [8.672, 8.939, 23.271], [3.925, 4.334, 14.826], [6.026, 1.941, 18.261], [3.014, 1.576, 18.474], [8.506, 7.789, 16.36], [4.715, 7.193, 23.647], [7.392, 7.01, 17.743], [7.526, 0.19, 23.697], [4.641, 5.526, 19.561], [1.947, 1.94, 21.885], [9.78, 5.446, 19.504], [0.575, 3.631, 20.098], [5.452, 0.152, 19.941], [9.967, 7.193, 23.642], [7.526, 3.691, 23.695], [3.419, 8.939, 23.272], [6.083, 7.19, 22.173], [3.384, 7.184, 19.849], [9.919, 5.446, 21.684], [2.909, 0.235, 16.824], [7.195, 1.941, 21.885], [5.854, 4.354, 12.817], [0.678, 8.363, 17.763], [7.25, 3.633, 18.23], [0.834, 3.69, 22.168], [4.789, 8.777, 19.503], [7.526, 7.19, 23.698], [4.715, 0.192, 23.646], [7.195, 5.441, 21.884], [8.417, 1.978, 17.541], [4.604, 2.074, 19.606], [7.197, 8.94, 21.885], [4.715, 3.692, 23.647], [3.419, 5.44, 23.273], [0.974, 0.2, 16.341], [3.447, 3.87, 19.59], [3.42, 1.939, 23.274], [7.176, 0.188, 18.036], [5.999, 5.334, 18.003], [9.92, 8.945, 21.685], [4.669, 5.445, 21.69], [5.914, 7.106, 20.027], [9.966, 3.692, 23.64], [2.274, 3.691, 23.695], [6.351, 3.605, 16.119], [8.543, 5.243, 17.851], [9.653, 1.795, 19.632], [2.15, 3.802, 16.6], [6.084, 0.189, 22.174], [0.348, 2.18, 17.99], [8.602, 3.593, 19.735], [3.424, 9.207, 18.024], [2.274, 0.19, 23.696], [0.538, 2.973, 13.249], [9.919, 1.945, 21.683], [1.948, 8.941, 21.881], [8.322, 0.29, 19.832], [8.671, 5.44, 23.27], [6.083, 3.691, 22.173], [4.668, 1.946, 21.689], [1.826, 3.456, 18.481], [0.505, 0.188, 20.04], [2.274, 7.19, 23.695], [9.913, 9.022, 19.508], [1.947, 5.441, 21.883], [0.951, 5.398, 18.325], [8.658, 0.418, 13.33], [6.363, 2.499, 11.837], [6.354, 8.797, 18.165], [3.704, 6.086, 17.564], [8.014, 5.846, 12.308], [7.755, 3.721, 10.827], [2.267, 3.632, 12.372], [5.079, 5.275, 16.103], [1.992, 2.296, 14.516], [-0.163, 1.212, 12.911], [-0.251, 7.99, 14.512], [10.134, 9.044, 16.142], [5.915, 3.763, 20.007], [8.281, 7.202, 14.26], [5.867, 1.873, 15.2], [7.309, 1.826, 13.727], [6.464, 6.585, 15.722], [10.013, 1.73, 16.234], [2.047, 7.1, 18.39], [9.101, 0.162, 15.252], [9.953, 3.187, 14.95], [8.014, 0.436, 11.322]]}, "run_times": ["melt and quench of 2 cells with the learned potential PET-MAD, 64 runs (167 atoms): 2,192 to 5,399 s each on 4 vCPUs (AMD EPYC, Intel Xeon).", "r²SCAN relaxation, 127 runs (167 atoms): 117 to 1,279 s each on 16 vCPUs (AMD EPYC, Intel Xeon).", "HSE06 single point, 4 runs (167 atoms): 496 to 995 s each on 16 vCPUs (AMD EPYC, Intel Xeon)."]}